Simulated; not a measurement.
{"formula": "U2V2O11", "space_group": "P2_1/c", "property": "relaxed structure and formation energy", "method": {"name": "r²SCAN", "program": "dft", "known_error": "On compounds of Pa to Cm in our tests, with or without rVV10, it missed over 50 measured formation enthalpies by 0.07 to 0.08 eV per atom and 147 volumes by 2.2% on average."}, "notes": ["A learned potential took the relaxation's first steps, and DFT finished it. No distortion of lower symmetry was looked for, except any that an order of spins or orbitals brings, so the crystal may be unstable against one.", "The values with spin–orbit coupling rest on a further run, with no atom moved. All the others leave it out. With Pa to Cm we haven't tested the coupling's effect on the formation energy against measurement, and it can differ much between functionals and between programs.", "The hull is built from a list of measured and predicted phases of these elements, in the same method. Most of those were relaxed by a learned potential and then loosely by DFT, which in a few left the potential's cell as it was.", "In our tests the cohesive energies of 22 transition metals missed by 0.4 eV per atom on average, and a compound carries its elements' errors in proportion.", "In our tests the cohesive energies of Th to Cm missed by up to 1 eV per atom.", "A label such as O1 counts that element's sites, in the structure's order.", "The formation energy is relative to α-U, bcc V and O₂ molecules.", "Our list of phases has no other structure of this formula, so none was compared.", "Uranium has no stable isotope, so this crystal is radioactive.", "Where empty 5f levels set the gap, that in r²SCAN can be far narrower than a hybrid functional's, and we haven't tested it against measurement.", "With spin–orbit coupling a gap in r²SCAN is usually too narrow, so it needn't be nearer the real one than the gap without."], "structure": {"cell": {"a": 5.798, "b": 13.143, "c": 7.309, "beta": 119.81}, "sites": [["U", "4e", 0.3362, 0.1767, 0.6704], ["V", "4e", 0.2939, 0.0717, 0.1485], ["O", "2a", 0, 0, 0], ["O", "4e", -0.0043, 0.1478, 0.5498], ["O", "4e", 0.2881, 0.153, 0.3273], ["O", "4e", 0.3335, 0.1578, 0.9926], ["O", "4e", 0.3181, 0.6968, 0.7023], ["O", "4e", 0.4487, 0.0081, 0.7357]], "relaxed_in": "r²SCAN", "before_relaxation": {"source": "a calculated one from the Materials Project", "space_group": "P2_1/c", "cell": {"a": 6.15, "b": 13.22, "c": 7.372, "beta": 120.16}, "sites": [["U", "4e", 0.3391, 0.177, 0.6713], ["V", "4e", 0.2879, 0.0702, 0.146], ["O", "2a", 0, 0, 0], ["O", "4e", 0.013, 0.1441, 0.5451], ["O", "4e", 0.2927, 0.1534, 0.3298], ["O", "4e", 0.3235, 0.1573, 0.9867], ["O", "4e", 0.3302, 0.7028, 0.6975], ["O", "4e", 0.4647, 0.0119, 0.7397]]}}, "values": {"formation_energy_eV_per_atom": -2.892, "energy_above_hull_meV_per_atom": 12, "cohesive_energy_eV_per_atom": 6.33, "band_gap_eV": 2.48, "gap_is_direct": true, "least_direct_gap_eV": 2.48, "density_g_per_cm3": 5.18, "volume_Å3_per_atom": 16.11, "magnetic_order": "none", "formation_energy_with_spin_orbit_eV_per_atom": -2.899, "band_gap_with_spin_orbit_eV": 2.13, "least_direct_gap_with_spin_orbit_eV": 2.13, "dimensions_of_bonding": 3, "is_polar": false, "nearest_neighbours_Å": {"V–O": 1.67, "U–O": 1.76}, "neighbours": {"U": "7 O (2 at 1.76 and 5 at 2.29 to 2.59 Å, the nearest two 176° apart)", "V": "4 O (1 at 1.67, 2 at 1.70 and 1 at 1.77 Å) [VO₄ tetrahedron, angles 99 to 115°]", "O1": "2 V at 1.77 Å (180° apart)", "O2 and O5": "1 U at 1.76 Å", "O3 and O4": "1 V at 1.70 Å and 2 U at 2.38 to 2.59 Å", "O6": "1 V at 1.67 Å and 1 U at 2.29 Å"}, "shortest_distances_of_other_pairs_Å": {"U–V": 3.31, "V–V": 3.54}, "lowest_mixture_of_other_formulas": [{"formula": "UV2O8", "space_group": "Pnma", "share_of_atoms": 0.733, "formation_energy_eV_per_atom": -2.782, "structure_is_from": "the Materials Project"}, {"formula": "UO3", "space_group": "I4/mmm", "share_of_atoms": 0.267, "formation_energy_eV_per_atom": -3.24, "structure_is_from": "our own calculations"}], "energy_above_that_mixture_meV_per_atom": 12}, "measured": ["Measured on U2V2O11 (monoclinic): density 5.6 g/cm³ (experimental density).", "Measured on U2V2O11 (monoclinic): density 5.54 g/cm³ (X-ray density).", "Measured: volume 15.70 Å³/atom (diffraction)."], "notes_on_the_results": {"notes": ["Through its 7 O, U shares edges with 2 U and 1 V, and corners with 3 V. Through its 4 O, V shares an edge with 1 U, and corners with 3 U and 1 V (V–O–V 180°).", "No moments survive from a start with parallel spins.", "The band gap is direct, at the zone-boundary point k = (0.5, 0, 0). Here k is in the reciprocal axes of the conventional cell."]}, "run_times": {"relaxation_and_ground_state": ["The learned potential PET-OMat, first guess at the structure, which DFT may not use (30 atoms): 12 s on 4 vCPUs (AMD EPYC).", "r²SCAN single point, 3 runs (30 atoms): from 43 s (12 k-points) to 3.1 min (80 k-points) on 4 vCPUs, summing to 6.3 min.", "r²SCAN relaxation (30 atoms, 20 k-points, 13 steps): 2.2 min on 16 vCPUs (AMD EPYC).", "r²SCAN relaxation (30 atoms, 20 k-points, 2 steps): 48 s on 4 vCPUs (Intel Xeon 6975P-C).", "r²SCAN single point with band energies, 3 runs (30 atoms, 20 k-points): from 25 s (bands at 26 k-points) to 34 s (bands at 20 k-points) on 16 vCPUs (AMD EPYC), summing to 92 s.", "r²SCAN+SOC single point with band energies, 2 runs (30 atoms, 12 k-points): 2.7 min (bands at 12 k-points) and 30 min (with a search for the band edges over many further k-points) on 16 vCPUs (AMD EPYC).", "Together these used 10 vCPU-hours."]}}